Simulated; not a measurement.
{"formula": "ZnSO4·7H2O", "space_group": "P2_12_12_1", "property": "the elastic constants, and the bulk, shear and Young's moduli", "method": {"name": "small strains, starting from the crystal as relaxed in LAK", "program": "VASP 6.6.1", "run_in": "LAK", "as_run": ["VASP strained the relaxed crystal, in LAK."], "in_general": "The cell is strained slightly along each independent direction, its atoms are relaxed, and the elastic constants are read from the stresses, in the ground state's own method and magnetic order. The moduli are Hill's means for a dense polycrystal at 0 K. They say how a perfect crystal gives at first, and nothing of when it yields or breaks. Our DFT code, VASP or ABINIT gives the forces and stresses, and our own scripts fit the constants to them. Outside our DFT code they also relax the atoms, and they correct VASP's stress for its cutoff.", "caveats": ["The moduli of chains, molecules or separate atoms can depend strongly on how dispersion forces are treated. In our tests on seven such crystals, rVV10 multiplied r²SCAN's bulk modulus by 1.0 to 2.1, most in a noble gas and least in those with hydrogen bonds."]}, "notes": ["VASP strained the relaxed crystal, in LAK.", "The moduli of chains, molecules or separate atoms can depend strongly on how dispersion forces are treated. In our tests on seven such crystals, rVV10 multiplied r²SCAN's bulk modulus by 1.0 to 2.1, most in a noble gas and least in those with hydrogen bonds."], "caution": "Some of these results are doubtful; see the notes after them.", "values": {"bulk_modulus_in_GPa": 29, "shear_modulus_in_GPa": 11, "Young's_modulus_in_GPa": 29}, "structure": {"cell": {"a": 6.726, "b": 11.793, "c": 11.944}, "sites": [["Zn", "4a", 0.0416, 0.0828, 0.3968], ["H", "4a", -0.0051, 0.5218, 0.3659], ["H", "4a", 0.0111, 0.8953, 0.5247], ["H", "4a", 0.0217, 0.6373, 0.8861], ["H", "4a", 0.054, 0.57, 0.4821], ["H", "4a", 0.1057, 0.27, 0.2815], ["H", "4a", 0.1254, 0.7675, 0.1953], ["H", "4a", 0.0894, 0.9053, -0.0009], ["H", "4a", 0.2194, 0.5816, 0.9356], ["H", "4a", 0.1609, 0.7806, 0.9683], ["H", "4a", 0.1923, 0.8772, 0.4455], ["H", "4a", 0.1872, 0.4199, 0.7235], ["H", "4a", 0.1977, 0.9193, 0.7246], ["H", "4a", 0.2421, 0.5422, 0.6797], ["H", "4a", 0.2512, 0.9546, 0.2473], ["S", "4a", 0.006, 0.223, 0.8233], ["O", "4a", 0.0042, 0.2469, 0.3358], ["O", "4a", 0.0185, 0.349, 0.8244], ["O", "4a", 0.0708, 0.5043, 0.4334], ["O", "4a", 0.0725, 0.1772, 0.9316], ["O", "4a", 0.0643, 0.9168, 0.4518], ["O", "4a", 0.1047, 0.6303, 0.9531], ["O", "4a", 0.1373, 0.1789, 0.7315], ["O", "4a", 0.2001, 0.6869, 0.6994], ["O", "4a", 0.1914, 0.0307, 0.2455], ["O", "4a", 0.189, 0.861, 0.9582], ["O", "4a", 0.2379, 0.539, 0.1665]], "relaxed_in": "LAK", "starting_structure": "a measured one from the Crystallography Open Database"}, "notes_on_the_results": {"notes": ["Elastic constants in GPa (atoms relaxed under strains of about 1%, x along a and y in the plane of a and b): C₁₁ = 41.5, C₁₂ = 25.0, C₁₃ = 24.3, C₂₂ = 41.0, C₂₃ = 20.4, C₃₃ = 36.9, C₄₄ = 11.4, C₅₅ = 10.8, C₆₆ = 18.9.", "A polycrystal, by Hill's mean: bulk modulus 28.6 GPa, shear modulus 11.0 GPa, Young's modulus 29.2 GPa, Poisson's ratio 0.33.", "The constants are rough, as a strained cell's atoms didn't fully settle."], "on_the_method": {"caveats": ["The constants are rough, as a strained cell's atoms didn't fully settle."]}}, "run_times": {"this_calculation": ["The learned potential PET-OMat, finite-difference Hessian to precondition DFT's relaxation, 7 runs (108 atoms): 38 to 93 s each on 4 vCPUs (Intel Xeon), summing to 9.3 min.", "VASP, LAK relaxation in a fixed cell for the elastic constants, 6 runs (108 atoms, 24 k-points): from 95 min (9 steps) to 3.9 h (23 steps) on 32 vCPUs, summing to 17 h.", "VASP, LAK relaxation in a fixed cell for the elastic constants, unconverged (108 atoms, 24 k-points, 26 steps): 4.0 h on 32 vCPUs (AMD EPYC).", "VASP, LAK single point for the elastic constants (108 atoms, 24 k-points): 27 min on 16 vCPUs (AMD EPYC).", "Together these used 667 vCPU-hours."]}}